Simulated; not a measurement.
{"formula": "NbCu", "space_group": "Cmcm", "property": "plasma frequency and Fermi velocity", "method": {"name": "r²SCAN", "program": "The DFT code and BoltzTraP2 26.3.1", "known_error": "In our tests on 28 metals, its plasma frequencies missed the measured ones by 13% in the median and were mostly too high, most of all in the magnets Fe and FeSn, at 1.7 and 2.6 times the measured."}, "notes": ["BoltzTraP2 interpolated the bands from 1446 irreducible k-points. The sums over the Fermi surface are at 300 K, without spin–orbit coupling. The plasma frequency is Drude's, unscreened. All electrons are taken to have one mean free path λ, which isn't calculated. Correlations that make electrons heavier are left out."], "structure": {"cell": {"a": 2.604, "b": 10.612, "c": 4.29}, "sites": [["Nb", "4c", 0, 0.1691, 0.25], ["Cu", "4c", 0, 0.4376, 0.25]], "relaxed_in": "r²SCAN", "starting_structure": "a calculated one from the Alexandria database"}, "values": {"plasma_frequency_eV": 5.54, "rms_fermi_velocity_1e5_m_per_s": 5.28, "resistivity_times_mean_free_path_1e-16_ohm_m2": 9.1, "lowest_plasma_frequency_eV": 3.58, "highest_plasma_frequency_eV": 7.01, "resistivity_times_mean_free_path_along_best_axis_1e-16_ohm_m2": 6.46, "resistivity_times_mean_free_path_along_worst_axis_1e-16_ohm_m2": 20.2}, "ground_state": {"method": "r²SCAN", "program": "dft", "energy_above_hull_meV_per_atom": 77, "magnetic_order": "none"}, "notes_on_the_results": {"notes": ["The plasma frequency is 7.01 eV along a, 5.48 along c and 3.58 along b, with a root mean square of 5.54. On their own k-mesh, these sums have 0.62 states per eV and atom at the Fermi level.", "The resistivity times λ is 6.46 × 10⁻¹⁶ Ω m² along a, 7.96 along c and 20.2 along b, with a harmonic mean of 9.10."]}, "run_times": {"this_property": ["r²SCAN single point with band energies, 4 runs (4 atoms, 756 k-points): from 9 s (bands at 235 k-points) to 13 s (bands at 320 k-points) on 4 vCPUs (AMD EPYC), summing to 45 s.", "r²SCAN single point with band energies (4 atoms, 756 k-points, bands at 1,446 k-points): 13 s on 16 vCPUs (AMD EPYC).", "BoltzTraP2, band interpolation and Boltzmann transport, 3 runs (4 atoms, 4 bands): from 9 s (235 irreducible k-points) to 24 s (1,446 irreducible k-points) on 4 vCPUs (AMD EPYC), summing to 43 s.", "Together these used 9.3 vCPU-minutes."]}}